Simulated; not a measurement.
{"formula": "CuGaS0.208Se1.792", "space_group": "I-42d", "property": "random alloy", "of": {"alloy": "CuGa(S1-xSex)2", "x": 0.896}, "method": {"name": "r²SCAN on a special quasirandom cell of 96 atoms, at 0 K and without the entropy of mixing; the gap is HSE06's without spin–orbit coupling, self-consistent on one k-point, plus what a dense mesh adds in the end members, and with degenerate band edges averaged", "program": "The DFT code, and icet 4.0 for the arrangement", "known_error": "In our tests on 14 alloys of tetrahedral semiconductors, the gap (with spin–orbit coupling, where that was calculated) was on average 0.2 eV narrower than the measured one (mostly at low temperature); outside the nitrides the bowing was on average 0.1 eV off, and usually too small; and six alloys' interaction parameters lay on average 0.03 eV from those fitted to phase diagrams, usually above."}, "notes": ["The gap with spin–orbit coupling is HSE06's, less the 0.03 eV that the coupling takes from the end members' gaps in r²SCAN, in proportion.", "The distances are means over each shared site's 4 nearest atoms.", "Our list of phases has no other structure of this formula, so none was compared."], "structure": {"cell": {"a": 5.578, "c": 11.035}, "sites": [["Cu", "4a", 0, 0, 0], ["Ga", "4b", 0, 0, 0.5], [{"S": 0.104, "Se": 0.896}, "8d", 0.2467, 0.25, 0.125]], "relaxed_in": "r²SCAN", "starting_structure": "one between the relaxed CuGaS2 and CuGaSe2, both begun in the structure of CuGaS2, which is a measured one from the Crystallography Open Database"}, "values": {"band_gap_eV": 1.42, "band_gap_with_spin_orbit_eV": 1.39, "gap_type": "direct", "valence_top_at": "Γ", "conduction_bottom_at": "Γ", "bowing_at_this_x_eV": 0.12, "end_members_gaps_in_this_structure_eV": {"CuGaS2": 2.15, "CuGaSe2": 1.35}, "mixing_energy_meV_per_atom": 2.6, "interaction_parameter_eV_per_shared_site": 0.056, "formation_energy_eV_per_atom": -0.586, "density_g_per_cm3": 5.45, "volume_Å3_per_atom": 21.46, "volume_above_vegards_law_percent": 0.0, "mean_nearest_neighbour_distances_Å": {"Cu–S": 2.28, "Cu–Se": 2.41, "Ga–S": 2.33, "Ga–Se": 2.43}}, "ground_state": {"method": "r²SCAN", "program": "dft", "energy_above_hull_meV_per_atom": 3}, "notes_on_the_results": {"notes": ["The structure is the supercell's average, in CuGaS2's symmetry, and the atoms lie up to 0.19 Å from its sites. A learned potential took the relaxation's first steps, and DFT finished it.", "The formation energy is relative to fcc Cu, α-Ga, orthorhombic S₈ and trigonal Se."]}, "run_times": {"this_property": ["r²SCAN single point, 7 runs (8 atoms): from 7 s to 15 s (both of those: 75 k-points, spin-polarised) on 4 vCPUs, summing to 83 s.", "r²SCAN relaxation, 2 runs (8 atoms): 6 s (75 k-points, 4 steps) and 14 s (5×5×5 k-mesh, 5 steps) on 4 vCPUs (AMD EPYC).", "r²SCAN relaxation (96 atoms, 2×2×2 k-mesh, 4 steps): 2.5 min on 16 vCPUs (AMD EPYC).", "r²SCAN single point with band energies, 6 runs (8 atoms): from 4 s (75 k-points, bands at 3 k-points) to 24 s (147 k-points, bands at 90 k-points) on 4 vCPUs (AMD EPYC), summing to 65 s.", "r²SCAN single point with band energies (96 atoms, 1 k-point, bands at 1 k-point): 33 s on 16 vCPUs (AMD EPYC).", "The learned potential PET-MAD, first guess at the structure, which DFT may not use (8 atoms): 12 s on 4 vCPUs (AMD EPYC).", "The learned potential PET-MAD, relaxations of the shaken end members, with the choice of their supercell (96 atoms): 60 s on 4 vCPUs (AMD EPYC).", "HSE06 single point with band energies, 4 runs (8 atoms, bands at 1 k-point): from 22 s (12 k-points) to 44 s (5×5×5 k-mesh) on 16 vCPUs (AMD EPYC), summing to 2.0 min.", "icet and the learned potential PET-MAD, search for a special quasirandom structure, and its relaxation to start DFT from (96 atoms): 45 s on 4 vCPUs (AMD EPYC).", "r²SCAN+SOC single point with band energies, 2 runs (8 atoms, 12 k-points, bands at 1 k-point): 14 to 19 s each on 4 vCPUs (AMD EPYC).", "HSE06 single point with unfolded bands (96 atoms, 1 k-point, bands at 1 k-point): 19 min on 32 vCPUs (AMD EPYC).", "Together these used 12 vCPU-hours.", "Its runs, timed or not, include those on its pure end members."]}}